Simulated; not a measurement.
{"formula": "La12GeSi6", "space_group": "Im-3", "property": "plasma frequency and Fermi velocity", "method": {"name": "r²SCAN", "program": "The DFT code and BoltzTraP2 26.3.1", "known_error": "In our tests on 28 metals, its plasma frequencies missed the measured ones by 13% in the median and were mostly too high, most of all in the magnets Fe and FeSn, at 1.7 and 2.6 times the measured."}, "notes": ["BoltzTraP2 interpolated the bands from 1087 irreducible k-points. The sums over the Fermi surface are at 300 K, without spin–orbit coupling. The plasma frequency is Drude's, unscreened. All electrons are taken to have one mean free path λ, which isn't calculated. Correlations that make electrons heavier are left out."], "values": {"plasma_frequency_eV": 0.99, "rms_fermi_velocity_1e5_m_per_s": 1.38, "resistivity_times_mean_free_path_1e-16_ohm_m2": 80.6}, "structure": {"cell": {"a": 10.445}, "sites": [["La", "24g", 0, 0.1885, 0.2949], ["Ge", "2a", 0, 0, 0], ["Si", "12e", 0.112, 0, 0.5]], "relaxed_in": "r²SCAN", "starting_structure": "a calculated one from the Alexandria database"}, "ground_state": {"method": "r²SCAN", "program": "dft", "energy_above_hull_meV_per_atom": 88, "magnetic_order": "none"}, "notes_on_the_results": {"notes": ["On their own k-mesh, these sums have 0.59 states per eV and atom at the Fermi level."]}, "run_times": {"this_property": ["r²SCAN single point with band energies, 9 runs (19 atoms, 5×5×5 k-mesh): from 15 s (bands at 11 k-points) to 2.6 min (bands at 1,087 k-points) on 16 vCPUs, summing to 8.5 min.", "BoltzTraP2, band interpolation and Boltzmann transport, 5 runs (19 atoms, 14 bands): from 3 s (11 irreducible k-points) to 22 s (1,087 irreducible k-points) on 4 vCPUs (AMD EPYC), summing to 36 s.", "Together these used 2.3 vCPU-hours."]}}